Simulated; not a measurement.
{"formula": "DyCuGe", "space_group": "P6_3mc", "property": "surface energy and work function", "of": {"face": "(1 0 -1 2)", "terminations": ["Cu, with Ge at 0.25 Å and 2 Dy at 0.57 Å beneath it as cut", "Ge, with Cu at 0.25 Å and 2 Dy at 0.54 Å beneath it as cut"]}, "method": {"name": "r²SCAN on a slab", "program": "our DFT code", "known_error": "In our r²SCAN tests, work functions were 0.2 eV too low on average and up to 0.7 (37 faces of 16 crystals), and five elements' mean surface energies within 21% of measurement; compounds' are untested."}, "notes": ["The surface stress is rough: in our test on one face of a metal, it went from 0.8 to 1.9 N/m with the mesh and the thickness.", "The cut breaks 13.8 Dy–Cu (2.93 to 3.16 Å), 13.8 Dy–Ge (2.95 to 3.14 Å), 4.6 Cu–Ge (2.46 Å) and 4.6 Dy–Dy (3.65 Å) bonds per nm², for the two new faces together.", "The slab's two sides differ, so its energy and stress are their means, and any pair of numbers is in the order of the terminations.", "The slab is bare and stoichiometric. A learned potential (PET-OMat) chose its cut and starting positions, from which r²SCAN relaxed it, with its middle held. A reconstruction may have been missed, and no other thickness was tried.", "The remaining notes are on the crystal's structure and ground state.", "Dy is calculated as trivalent, with its 4f electrons held in the core, so their moment and levels are left out. Its PAW file is pslibrary's, regenerated with an added f projector that was set by agreement with VASP."], "values": {"mean_surface_energy_J_per_m2": 1.34, "work_function_eV": [3.54, 4.03], "mean_tensile_surface_stress_averaged_over_directions_N_per_m": 0.8, "outer_atoms_move_out_from_slab_middle_A": [{"Cu": -0.54}, {"Ge": -0.1}]}, "structure": {"cell": {"a": 4.212, "c": 7.305}, "sites": [["Dy", "2a", 0, 0, 0], ["Cu", "2b", "1/3", "2/3", 0.2231], ["Ge", "2b", "1/3", "2/3", 0.7708]], "relaxed_in": "r²SCAN", "starting_structure": "a calculated one from the Materials Project", "slab": {"atoms": 30, "thickness_A": 12.9, "surface_cell": {"a": 4.21, "b": 10.32, "gamma": 90.0}}}, "ground_state": {"method": "r²SCAN", "program": "our DFT code", "energy_above_hull_meV_per_atom": 0, "magnetic_order_without_4f_moments": "none"}, "run_times": {"this_property": ["The learned potential PET-OMat, first guess at the structure, which DFT may not use (6 atoms): 12 s on 4 vCPUs (AMD EPYC).", "The learned potential PET-OMat, screening and relaxations of candidate slabs, 3 runs (at most 112 atoms): from 41 s (1 face) to 4.4 min (13 faces) on 16 vCPUs (AMD EPYC), summing to 5.9 min.", "Our DFT code, r²SCAN relaxation in a fixed cell, 5 runs (cell with vacuum): from 17 s (12 atoms, 81 k-points, 6 steps) to 2.3 min (30 atoms, 36 k-points, 10 steps) on 16 vCPUs (AMD EPYC), summing to 5.0 min.", "Our DFT code, r²SCAN single point, 5 runs: from 30 s (12 atoms, 936 k-points) to 2.0 min (24 atoms, 104 k-points, cell with vacuum) on 16 vCPUs, summing to 5.3 min.", "Our DFT code, r²SCAN single point, 4 runs: from 21 s (6 atoms, 1,521 k-points) to 86 s (6 atoms, 1,872 k-points) on 4 vCPUs (AMD EPYC), summing to 4.2 min.", "Together these used 4.6 vCPU-hours.", "These runs were for 5 cuts of its faces together."]}}